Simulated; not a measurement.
{"formula": "NiO2", "space_group": "P6_3/mmc", "property": "effective masses", "method": {"name": "r²SCAN+U+rVV10 without spin–orbit coupling or phonons, as the bare bands' conductivity masses, averaged over each edge's carriers at 300 K", "program": "The DFT code and BoltzTraP2 26.3.1", "known_error": "We have no test on the edges of a gap that may lie between d levels, whose masses depend strongly on the functional and the U."}, "notes": ["A carrier's mass is the harmonic mean over directions.", "The distance to the next band is the least at one k-point, among the states within 0.1 eV of the edge.", "Coordinates of k are in the reciprocal axes of the conventional cell.", "The remaining notes are on the crystal's structure and ground state.", "In a compound of low-spin Fe, Co or Ni without moments, the gap in r²SCAN+U+rVV10 can be too wide as well as too narrow."], "caution": "The crystal's structure or ground state is in some doubt; see the notes after the results.", "values": {"electron_mass_mₑ": 1.1, "electron_masses_by_direction_mₑ": {"in the ab plane": 0.92, "along c": 1.9}, "electron_density_of_states_mass_mₑ": 3.7, "effective_density_of_conduction_states_at_300_K_per_cm3": 1.8e+20, "conduction_bottom_at": "near k = (0.28, 0, 0)", "distance_to_the_next_conduction_band_eV": 0.17, "hole_mass_mₑ": 2.2, "hole_masses_by_direction_mₑ": {"in the ab plane": 2.2, "along c": 2.0}, "hole_density_of_states_mass_mₑ": 7.7, "effective_density_of_valence_states_at_300_K_per_cm3": 5.3e+20, "valence_top_at": "near k = (0.13, 0.13, 0)", "distance_to_the_next_valence_band_eV": 0.13}, "structure": {"cell": {"a": 2.764, "c": 9.644}, "sites": [["Ni", "2a", 0, 0, 0], ["O", "4f", "1/3", "2/3", 0.0982]], "relaxed_in": "r²SCAN+U+rVV10 (U = 2.4 eV on Ni)", "starting_structure": "a calculated one from the Alexandria database"}, "ground_state": {"method": "r²SCAN+U+rVV10", "program": "dft", "energy_above_hull_meV_per_atom": 174, "magnetic_order": "none"}, "notes_on_the_results": {"notes": ["The remaining notes are on the crystal's structure and ground state.", "Another structure of this formula, one from the Materials Project in space group R-3m, lies 18 meV per atom below the crystal."]}, "run_times": {"this_property": ["r²SCAN+U+rVV10 single point with band energies, 6 runs (6 atoms, 784 k-points): from 7 s (bands at 2 k-points) to 13 s (bands at 320 k-points) on 4 vCPUs (AMD EPYC), summing to 63 s.", "BoltzTraP2, band interpolation and Boltzmann transport (6 atoms, 4 bands, 513 irreducible k-points): 21 s on 4 vCPUs (AMD EPYC).", "Together these used 5.6 vCPU-minutes."]}}